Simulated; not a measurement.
{"material": "amorphous MgZrO₃ on Ge", "family": "amorphous insulators on silicon, germanium and other cubic channels", "design": {"channel": "Ge", "host": "Mg", "guest": "Zr", "share": 0.5, "nitrogen": 0}, "what": "one periodic stack of amorphous MgZrO₃ and Ge(001), with two interfaces", "formula": "Mg27Zr27Ge88O97", "method": "A stack is periodic, with two abrupt interfaces on Ge(001), and has no native oxide, interlayer, hydrogen or fixed charge. The insulator has just enough extra anions to take the electrons of the faces' cut bonds. The insulator was melted and quenched between the faces by the learned potential PET-MAD, with every mass set to 25 u, under restraints that keep the channel whole, its back bonds free of anions, the anions apart and the film unpolarised. Then r²SCAN relaxed it for up to about eight steps at one k-point, with the channel's inner planes held, and lined up the two sides by the potentials at their atoms. The insulator's edges are medians over 6 cells of the glass alone, which PET-MAD quenched and r²SCAN relaxed. They are from PBE0 with 1/ε∞ of exact exchange, in one snapshot of PET-MAD's zero-point and 300 K vibrations. The channel's edges are HSE06's at r²SCAN's lattice, with the valence edge raised as spin–orbit coupling raises r²SCAN's. The code is our DFT code, but for the channel's lattice and spin–orbit shift and the glass's ε∞, which are VASP's.", "check_against_measurements": {"summary": "This method failed its check, against internal photoemission from one group on 12 channels and photoemission from seven groups on silicon. Between channels, a change in the insulator's conduction edge over the channel's valence edge was 0.68 eV off (root mean square), where 0.5 was allowed and predicting no change gives 0.70. A change of insulator was 0.69 eV off for electrons, against 0.64, and 0.87 for holes, against 0.92. Without silica, both were about twice as far off as predicting no change. Against internal photoemission, the conduction edges of insulators other than silica lay 0.5 eV too low on silicon, on average, and 0.5 eV too high on germanium. Barriers for holes were 0.7 eV too high on average, and Al₂O₃'s and HfO₂'s on silicon 0.9 to 2.3 eV too high. Nine of the alloy channels weren't compared, SiGe among them. The channel's gap, which the barrier for electrons subtracts, is unchecked, as are the density, the permittivity and the bonds.", "properties": {}}, "caveats": ["The potential feels no long-range field, and it sets where the ions near the interface end up, and so the interface's dipole. Melting eight pairs again in r²SCAN moved their mean barriers by up to 0.7 eV, and the standard errors leave that out.", "A stack has a gap if r²SCAN gives it over 0.3 eV at its one k-point. The others are averaged in, and the mean is unsound if they are the majority.", "By our own rule, a cell is partly crystallised if its cations' strongest Bragg peak is over half a perfect crystal's. Glassy ones have 0.15 to 0.4 of it, and some lie between.", "The hybrid's gaps of these glasses can miss those of real films by about 2 eV either way. Silica's is 9.9 eV against a measured 8.9 (Afanas'ev and Stesmans, 2000)."], "this_stack": {"electron_barrier_ev": 2.372, "hole_barrier_ev": 2.973, "r2scan_gap_at_one_k_point_ev": 0.927}, "mean_of_all_stacks": {"electron_barrier_ev": 2.514, "hole_barrier_ev": 2.831, "percent_with_a_gap": 100.0}, "partly_crystallised": false, "strongest_bragg_peak_of_the_cations": 0.217, "mean_atom_of_the_channel_faces": {"bonds_to_insulator_anions": 2.062, "bonds_to_insulator_cations": 0.25, "bonds_along_the_face": 0.0, "share_with_under_four_bonds": 0.0}, "largest_force_left_ev_angstrom": 0.069, "quench_ps": 13.8, "structure_from_learned_potential": {"lattice_angstrom": [[11.361, 0.0, 0.0], [0.0, 11.361, 0.0], [0.0, 0.0, 31.024]], "sites_fractional": [["Ge", 0.9915, 0.9712, 0.4631], ["Ge", 0.2589, 0.281, 0.46], ["Ge", 0.9847, 0.4886, 0.4558], ["Ge", 0.2661, 0.7681, 0.4614], ["Ge", 0.4664, 0.9842, 0.4529], ["Ge", 0.7723, 0.2738, 0.448], ["Ge", 0.4783, 0.496, 0.4636], ["Ge", 0.7504, 0.7785, 0.4586], ["Ge", 0.1258, 0.3823, 0.4107], ["Ge", 0.3602, 0.133, 0.4124], ["Ge", 0.1263, 0.8709, 0.4132], ["Ge", 0.373, 0.6284, 0.4145], ["Ge", 0.6174, 0.3872, 0.4126], ["Ge", 0.8858, 0.118, 0.4137], ["Ge", 0.6181, 0.8833, 0.4101], ["Ge", 0.8653, 0.6305, 0.4148], ["Ge", 0.0039, 0.249, 0.367], ["Ge", 0.2453, 0.0009, 0.3667], ["Ge", 0.9981, 0.7478, 0.368], ["Ge", 0.252, 0.505, 0.3665], ["Ge", 0.4985, 0.2501, 0.3678], ["Ge", 0.7522, 0.0032, 0.3666], ["Ge", 0.4998, 0.7483, 0.3669], ["Ge", 0.7477, 0.5041, 0.3668], ["Ge", 0.125, 0.125, 0.3204], ["Ge", 0.375, 0.375, 0.3204], ["Ge", 0.125, 0.625, 0.3204], ["Ge", 0.375, 0.875, 0.3204], ["Ge", 0.625, 0.125, 0.3204], ["Ge", 0.875, 0.375, 0.3204], ["Ge", 0.625, 0.625, 0.3204], ["Ge", 0.875, 0.875, 0.3204], ["Ge", 0.0, 0.0, 0.2746], ["Ge", 0.25, 0.25, 0.2746], ["Ge", 0.0, 0.5, 0.2746], ["Ge", 0.25, 0.75, 0.2746], ["Ge", 0.5, 0.0, 0.2746], ["Ge", 0.75, 0.25, 0.2746], ["Ge", 0.5, 0.5, 0.2746], ["Ge", 0.75, 0.75, 0.2746], ["Ge", 0.125, 0.375, 0.2289], ["Ge", 0.375, 0.125, 0.2289], ["Ge", 0.125, 0.875, 0.2289], ["Ge", 0.375, 0.625, 0.2289], ["Ge", 0.625, 0.375, 0.2289], ["Ge", 0.875, 0.125, 0.2289], ["Ge", 0.625, 0.875, 0.2289], ["Ge", 0.875, 0.625, 0.2289], ["Ge", 0.0, 0.25, 0.1831], ["Ge", 0.25, 0.0, 0.1831], ["Ge", 0.0, 0.75, 0.1831], ["Ge", 0.25, 0.5, 0.1831], ["Ge", 0.5, 0.25, 0.1831], ["Ge", 0.75, 0.0, 0.1831], ["Ge", 0.5, 0.75, 0.1831], ["Ge", 0.75, 0.5, 0.1831], ["Ge", 0.125, 0.125, 0.1373], ["Ge", 0.375, 0.375, 0.1373], ["Ge", 0.125, 0.625, 0.1373], ["Ge", 0.375, 0.875, 0.1373], ["Ge", 0.625, 0.125, 0.1373], ["Ge", 0.875, 0.375, 0.1373], ["Ge", 0.625, 0.625, 0.1373], ["Ge", 0.875, 0.875, 0.1373], ["Ge", 0.0021, 0.0016, 0.0893], ["Ge", 0.257, 0.2424, 0.091], ["Ge", 0.007, 0.4991, 0.0923], ["Ge", 0.2535, 0.7479, 0.0905], ["Ge", 0.5068, 0.9979, 0.0877], ["Ge", 0.7467, 0.2481, 0.0894], ["Ge", 0.5002, 0.5013, 0.0898], ["Ge", 0.7489, 0.7512, 0.0894], ["Ge", 0.141, 0.3787, 0.049], ["Ge", 0.3843, 0.1264, 0.041], ["Ge", 0.1407, 0.8828, 0.0442], ["Ge", 0.3642, 0.6127, 0.043], ["Ge", 0.6244, 0.377, 0.0426], ["Ge", 0.8716, 0.123, 0.0424], ["Ge", 0.6246, 0.8666, 0.0379], ["Ge", 0.8842, 0.6265, 0.0477], ["Ge", 0.9962, 0.2722, 0.008], ["Ge", 0.2897, 0.9754, 0.9932], ["Ge", 0.0008, 0.766, 0.0035], ["Ge", 0.2507, 0.48, 0.9873], ["Ge", 0.4766, 0.2816, 0.9932], ["Ge", 0.7714, 0.9792, 0.9914], ["Ge", 0.4776, 0.7445, 0.9941], ["Ge", 0.7805, 0.4845, 0.0031], ["O", 0.5176, 0.7278, 0.6778], ["O", 0.7626, 0.5633, 0.8493], ["O", 0.2587, 0.4941, 0.8646], ["O", 0.377, 0.38, 0.4786], ["Mg", 0.5606, 0.7156, 0.5471], ["Mg", 0.3174, 0.3292, 0.8348], ["Mg", 0.8333, 0.3367, 0.5331], ["O", 0.2497, 0.3988, 0.7107], ["O", 0.1013, 0.2074, 0.6094], ["O", 0.6404, 0.797, 0.7647], ["Zr", 0.5004, 0.2279, 0.6166], ["Zr", 0.1003, 0.4015, 0.7461], ["O", 0.9954, 0.2329, 0.7392], ["Mg", 0.6571, 0.9703, 0.879], ["O", 0.9894, 0.9101, 0.6689], ["O", 0.3203, 0.2911, 0.6279], ["O", 0.2639, 0.0483, 0.9438], ["O", 0.1697, 0.5448, 0.7836], ["Zr", 0.5144, 0.8868, 0.6474], ["Zr", 0.8657, 0.1516, 0.8791], ["O", 0.7551, 0.4668, 0.557], ["O", 0.0376, 0.7956, 0.8698], ["Zr", 0.8225, 0.5447, 0.7835], ["Zr", 0.3302, 0.7219, 0.6954], ["Zr", 0.9566, 0.3068, 0.6292], ["O", 0.3636, 0.1281, 0.5728], ["O", 0.5316, 0.2179, 0.9454], ["Zr", 0.7796, 0.8799, 0.7919], ["O", 0.9745, 0.5542, 0.739], ["O", 0.5484, 0.4919, 0.705], ["O", 0.0397, 0.4648, 0.6005], ["O", 0.6906, 0.7711, 0.5107], ["O", 0.0496, 0.4001, 0.6777], ["O", 0.7607, 0.9931, 0.9341], ["O", 0.4354, 0.0654, 0.6464], ["Mg", 0.8472, 0.8172, 0.6456], ["O", 0.5241, 0.0506, 0.4986], ["O", 0.5181, 0.8575, 0.5832], ["O", 0.5646, 0.3922, 0.6311], ["O", 0.0547, 0.7432, 0.9505], ["O", 0.2672, 0.7421, 0.8823], ["O", 0.3737, 0.3862, 0.9689], ["Mg", 0.0827, 0.1467, 0.8011], ["Zr", 0.6522, 0.3483, 0.6906], ["Zr", 0.4902, 0.9001, 0.7761], ["O", 0.7002, 0.3363, 0.811], ["O", 0.3758, 0.8742, 0.4796], ["Mg", 0.6483, 0.2942, 0.9055], ["O", 0.3842, 0.8521, 0.8273], ["Zr", 0.2172, 0.4281, 0.6439], ["Mg", 0.0738, 0.6781, 0.7577], ["O", 0.4948, 0.3136, 0.5556], ["O", 0.5452, 0.9772, 0.711], ["Zr", 0.7669, 0.0892, 0.6104], ["O", 0.724, 0.2368, 0.4996], ["O", 0.2933, 0.2294, 0.8868], ["O", 0.0577, 0.9852, 0.514], ["Mg", 0.318, 0.3144, 0.5517], ["Mg", 0.971, 0.3848, 0.9243], ["Mg", 0.8948, 0.5105, 0.688], ["O", 0.0149, 0.535, 0.8808], ["Zr", 0.3996, 0.0944, 0.713], ["Zr", 0.5708, 0.4604, 0.8266], ["O", 0.1702, 0.3042, 0.7981], ["O", 0.5225, 0.692, 0.9415], ["O", 0.2051, 0.7288, 0.5114], ["O", 0.889, 0.152, 0.6606], ["Mg", 0.1855, 0.8975, 0.7422], ["O", 0.4855, 0.9781, 0.8955], ["O", 0.8257, 0.7269, 0.9084], ["Zr", 0.1479, 0.6206, 0.9123], ["Mg", 0.145, 0.8577, 0.5488], ["O", 0.6932, 0.1954, 0.7451], ["O", 0.6782, 0.1464, 0.8669], ["O", 0.1735, 0.7844, 0.7915], ["O", 0.8795, 0.2232, 0.577], ["O", 0.8733, 0.87, 0.4792], ["Zr", 0.1262, 0.5768, 0.5594], ["O", 0.6185, 0.7927, 0.8734], ["O", 0.8283, 0.9811, 0.739], ["O", 0.4889, 0.2887, 0.8343], ["O", 0.9398, 0.41, 0.8003], ["O", 0.4051, 0.6841, 0.7558], ["O", 0.0352, 0.5357, 0.5057], ["O", 0.0342, 0.2695, 0.8757], ["Zr", 0.7739, 0.5815, 0.6061], ["Zr", 0.1861, 0.871, 0.8451], ["Zr", 0.9754, 0.0458, 0.7087], ["O", 0.4765, 0.2596, 0.7071], ["Zr", 0.3218, 0.6159, 0.8126], ["O", 0.3003, 0.5941, 0.949], ["O", 0.8865, 0.3706, 0.472], ["Mg", 0.4747, 0.0032, 0.556], ["O", 0.1573, 0.7555, 0.7046], ["Zr", 0.9171, 0.8774, 0.9118], ["O", 0.8974, 0.386, 0.9863], ["O", 0.9015, 0.1526, 0.8155], ["Zr", 0.2459, 0.1052, 0.6227], ["O", 0.611, 0.113, 0.578], ["O", 0.4071, 0.4625, 0.7924], ["O", 0.2292, 0.0884, 0.6885], ["O", 0.2616, 0.4756, 0.5763], ["O", 0.8968, 0.8771, 0.9829], ["Mg", 0.5042, 0.5578, 0.6476], ["O", 0.4674, 0.6161, 0.8545], ["O", 0.1512, 0.9736, 0.5961], ["O", 0.0761, 0.0121, 0.7592], ["O", 0.9891, 0.0444, 0.9094], ["O", 0.3823, 0.8579, 0.971], ["Mg", 0.5777, 0.1958, 0.5225], ["O", 0.1611, 0.044, 0.8484], ["Mg", 0.4096, 0.5106, 0.9089], ["O", 0.7106, 0.9446, 0.6475], ["O", 0.8275, 0.9327, 0.8547], ["O", 0.3259, 0.5694, 0.6584], ["O", 0.3306, 0.8453, 0.6491], ["Mg", 0.8251, 0.8478, 0.5428], ["O", 0.7898, 0.4153, 0.7301], ["Zr", 0.6757, 0.631, 0.9022], ["O", 0.6481, 0.5566, 0.7783], ["O", 0.82, 0.2935, 0.9103], ["O", 0.0662, 0.235, 0.9597], ["Mg", 0.6939, 0.0575, 0.7034], ["O", 0.4503, 0.0898, 0.778], ["O", 0.7311, 0.5459, 0.9556], ["Mg", 0.0175, 0.0808, 0.5683], ["O", 0.8151, 0.6505, 0.6661], ["O", 0.5204, 0.5621, 0.5123], ["Mg", 0.4098, 0.4103, 0.7307], ["Mg", 0.9143, 0.6637, 0.8591], ["O", 0.1173, 0.4788, 0.9542], ["O", 0.635, 0.9869, 0.8079], ["O", 0.8096, 0.4106, 0.6452], ["Mg", 0.0857, 0.4171, 0.8411], ["O", 0.869, 0.9845, 0.5761], ["O", 0.2024, 0.2504, 0.5098], ["Zr", 0.598, 0.1734, 0.807], ["Zr", 0.4506, 0.8098, 0.89], ["Mg", 0.136, 0.8379, 0.6417], ["O", 0.8402, 0.7326, 0.587], ["Zr", 0.1447, 0.1555, 0.9063], ["Mg", 0.4116, 0.1245, 0.9122], ["O", 0.1159, 0.7279, 0.5914], ["O", 0.8829, 0.7189, 0.7954], ["O", 0.5979, 0.6106, 0.5969], ["O", 0.3492, 0.9102, 0.7348], ["Zr", 0.8451, 0.2729, 0.7724], ["Mg", 0.5743, 0.6516, 0.7347], ["O", 0.655, 0.1892, 0.6558], ["O", 0.5774, 0.4541, 0.894], ["Mg", 0.5812, 0.4597, 0.5617]]}, "structure_after_r2scan": {"lattice_angstrom": [[11.361, 0.0, 0.0], [0.0, 11.361, 0.0], [0.0, 0.0, 31.024]], "sites_fractional": [["Ge", 0.9891, 0.9653, 0.4614], ["Ge", 0.254, 0.2763, 0.4591], ["Ge", 0.9839, 0.4881, 0.4549], ["Ge", 0.2666, 0.7687, 0.4614], ["Ge", 0.468, 0.9844, 0.4521], ["Ge", 0.7764, 0.2703, 0.4499], ["Ge", 0.4736, 0.4891, 0.4652], ["Ge", 0.7476, 0.7748, 0.4566], ["Ge", 0.1247, 0.3824, 0.4103], ["Ge", 0.3603, 0.1317, 0.4122], ["Ge", 0.1267, 0.8683, 0.4126], ["Ge", 0.3735, 0.6257, 0.4158], ["Ge", 0.6183, 0.3819, 0.4151], ["Ge", 0.8861, 0.1178, 0.4137], ["Ge", 0.6176, 0.8827, 0.4092], ["Ge", 0.8636, 0.6277, 0.4144], ["Ge", 0.0034, 0.2486, 0.3663], ["Ge", 0.2447, 0.0001, 0.366], ["Ge", 0.997, 0.7464, 0.3672], ["Ge", 0.2525, 0.5047, 0.3661], ["Ge", 0.4986, 0.2495, 0.3677], ["Ge", 0.7527, 0.003, 0.3661], ["Ge", 0.4983, 0.7465, 0.3666], ["Ge", 0.7453, 0.5007, 0.3668], ["Ge", 0.125, 0.125, 0.3204], ["Ge", 0.375, 0.375, 0.3204], ["Ge", 0.125, 0.625, 0.3204], ["Ge", 0.375, 0.875, 0.3204], ["Ge", 0.625, 0.125, 0.3204], ["Ge", 0.875, 0.375, 0.3204], ["Ge", 0.625, 0.625, 0.3204], ["Ge", 0.875, 0.875, 0.3204], ["Ge", 0.0, 0.0, 0.2746], ["Ge", 0.25, 0.25, 0.2746], ["Ge", 0.0, 0.5, 0.2746], ["Ge", 0.25, 0.75, 0.2746], ["Ge", 0.5, 0.0, 0.2746], ["Ge", 0.75, 0.25, 0.2746], ["Ge", 0.5, 0.5, 0.2746], ["Ge", 0.75, 0.75, 0.2746], ["Ge", 0.125, 0.375, 0.2289], ["Ge", 0.375, 0.125, 0.2289], ["Ge", 0.125, 0.875, 0.2289], ["Ge", 0.375, 0.625, 0.2289], ["Ge", 0.625, 0.375, 0.2289], ["Ge", 0.875, 0.125, 0.2289], ["Ge", 0.625, 0.875, 0.2289], ["Ge", 0.875, 0.625, 0.2289], ["Ge", 0.0, 0.25, 0.1831], ["Ge", 0.25, 0.0, 0.1831], ["Ge", 0.0, 0.75, 0.1831], ["Ge", 0.25, 0.5, 0.1831], ["Ge", 0.5, 0.25, 0.1831], ["Ge", 0.75, 0.0, 0.1831], ["Ge", 0.5, 0.75, 0.1831], ["Ge", 0.75, 0.5, 0.1831], ["Ge", 0.125, 0.125, 0.1373], ["Ge", 0.375, 0.375, 0.1373], ["Ge", 0.125, 0.625, 0.1373], ["Ge", 0.375, 0.875, 0.1373], ["Ge", 0.625, 0.125, 0.1373], ["Ge", 0.875, 0.375, 0.1373], ["Ge", 0.625, 0.625, 0.1373], ["Ge", 0.875, 0.875, 0.1373], ["Ge", 0.0014, 0.0001, 0.0905], ["Ge", 0.2554, 0.2426, 0.0923], ["Ge", 0.0076, 0.497, 0.093], ["Ge", 0.255, 0.7456, 0.0913], ["Ge", 0.5076, 0.9968, 0.089], ["Ge", 0.7478, 0.2446, 0.09], ["Ge", 0.5011, 0.499, 0.0904], ["Ge", 0.7504, 0.7492, 0.0903], ["Ge", 0.1399, 0.3762, 0.0493], ["Ge", 0.3802, 0.122, 0.0435], ["Ge", 0.1357, 0.8772, 0.0463], ["Ge", 0.3656, 0.6101, 0.0436], ["Ge", 0.623, 0.3707, 0.0435], ["Ge", 0.8712, 0.118, 0.0427], ["Ge", 0.6248, 0.8647, 0.0394], ["Ge", 0.8816, 0.6204, 0.0482], ["Ge", 0.9966, 0.2658, 0.0098], ["Ge", 0.2838, 0.9704, 0.9976], ["Ge", 0.9992, 0.7584, 0.0058], ["Ge", 0.2541, 0.4778, 0.9899], ["Ge", 0.4749, 0.2707, 0.9954], ["Ge", 0.7727, 0.9707, 0.9933], ["Ge", 0.478, 0.7446, 0.9972], ["Ge", 0.7793, 0.4761, 0.0046], ["O", 0.5169, 0.7155, 0.6797], ["O", 0.7599, 0.5444, 0.8528], ["O", 0.257, 0.4727, 0.8654], ["O", 0.3684, 0.3763, 0.4803], ["Mg", 0.5657, 0.703, 0.5487], ["Mg", 0.3146, 0.3098, 0.8352], ["Mg", 0.8478, 0.3284, 0.5352], ["O", 0.2467, 0.3747, 0.7152], ["O", 0.1201, 0.2315, 0.6218], ["O", 0.6357, 0.7829, 0.7666], ["Zr", 0.5051, 0.2148, 0.6163], ["Zr", 0.0941, 0.3904, 0.7479], ["O", 0.9896, 0.2309, 0.7374], ["Mg", 0.6524, 0.956, 0.8812], ["O", 0.9889, 0.8967, 0.6698], ["O", 0.3383, 0.2732, 0.6348], ["O", 0.2579, 0.0395, 0.9476], ["O", 0.1689, 0.5347, 0.7848], ["Zr", 0.5106, 0.8731, 0.6475], ["Zr", 0.8626, 0.1357, 0.8805], ["O", 0.7451, 0.4434, 0.5566], ["O", 0.0367, 0.7795, 0.8729], ["Zr", 0.8186, 0.5311, 0.7866], ["Zr", 0.3314, 0.7045, 0.696], ["Zr", 0.952, 0.2975, 0.6323], ["O", 0.3608, 0.1187, 0.5736], ["O", 0.5267, 0.2033, 0.9479], ["Zr", 0.7746, 0.8647, 0.7942], ["O", 0.9689, 0.5458, 0.7419], ["O", 0.5509, 0.4787, 0.7071], ["O", 0.9692, 0.4692, 0.5924], ["O", 0.6887, 0.7611, 0.5089], ["O", 0.0494, 0.4106, 0.6751], ["O", 0.7573, 0.9836, 0.9365], ["O", 0.4365, 0.0517, 0.6467], ["Mg", 0.8487, 0.8026, 0.6423], ["O", 0.5247, 0.0491, 0.4984], ["O", 0.5189, 0.8483, 0.5833], ["O", 0.5645, 0.378, 0.6328], ["O", 0.0553, 0.7296, 0.9538], ["O", 0.2646, 0.7198, 0.8797], ["O", 0.3726, 0.3762, 0.9718], ["Mg", 0.0815, 0.1328, 0.803], ["Zr", 0.6518, 0.3347, 0.6923], ["Zr", 0.4866, 0.8865, 0.7771], ["O", 0.6994, 0.321, 0.8133], ["O", 0.377, 0.8754, 0.4782], ["Mg", 0.6458, 0.2763, 0.9082], ["O", 0.3788, 0.8403, 0.828], ["Zr", 0.2239, 0.3992, 0.6491], ["Mg", 0.0769, 0.6672, 0.7564], ["O", 0.4932, 0.3026, 0.5556], ["O", 0.5449, 0.963, 0.7117], ["Zr", 0.766, 0.0734, 0.6116], ["O", 0.7389, 0.2228, 0.5017], ["O", 0.2911, 0.2129, 0.8882], ["O", 0.0528, 0.9758, 0.5131], ["Mg", 0.3165, 0.301, 0.549], ["Mg", 0.9679, 0.3699, 0.926], ["Mg", 0.89, 0.5026, 0.6902], ["O", 0.0136, 0.5202, 0.8838], ["Zr", 0.4032, 0.0816, 0.7138], ["Zr", 0.5699, 0.4427, 0.8293], ["O", 0.1647, 0.2913, 0.7995], ["O", 0.5274, 0.6966, 0.9452], ["O", 0.206, 0.7322, 0.5111], ["O", 0.8894, 0.1387, 0.6606], ["Mg", 0.1847, 0.8918, 0.74], ["O", 0.48, 0.9596, 0.8983], ["O", 0.8195, 0.7154, 0.9101], ["Zr", 0.1456, 0.6094, 0.9143], ["Mg", 0.1421, 0.8519, 0.5493], ["O", 0.6969, 0.178, 0.7471], ["O", 0.6746, 0.1318, 0.8685], ["O", 0.1586, 0.7847, 0.7904], ["O", 0.8976, 0.2076, 0.5779], ["O", 0.8697, 0.8661, 0.4775], ["Zr", 0.0985, 0.5646, 0.5637], ["O", 0.6153, 0.7779, 0.8724], ["O", 0.826, 0.9638, 0.741], ["O", 0.487, 0.2719, 0.8356], ["O", 0.9393, 0.3981, 0.8025], ["O", 0.3993, 0.6659, 0.7574], ["O", 0.0387, 0.5372, 0.504], ["O", 0.0311, 0.2559, 0.8777], ["Zr", 0.7913, 0.5604, 0.6029], ["Zr", 0.1836, 0.857, 0.8451], ["Zr", 0.9684, 0.0314, 0.7092], ["O", 0.4812, 0.2464, 0.7127], ["Zr", 0.3209, 0.5958, 0.815], ["O", 0.3041, 0.5835, 0.9482], ["O", 0.8902, 0.3682, 0.4729], ["Mg", 0.4741, 0.9942, 0.5549], ["O", 0.1592, 0.7431, 0.7042], ["Zr", 0.9144, 0.864, 0.9129], ["O", 0.8972, 0.3791, 0.9882], ["O", 0.9026, 0.1408, 0.8167], ["Zr", 0.2477, 0.0996, 0.6248], ["O", 0.6146, 0.1015, 0.5774], ["O", 0.4069, 0.4467, 0.7946], ["O", 0.2338, 0.0692, 0.6894], ["O", 0.2245, 0.4523, 0.5827], ["O", 0.8955, 0.8672, 0.9843], ["Mg", 0.5135, 0.5469, 0.6492], ["O", 0.4673, 0.5999, 0.8581], ["O", 0.1428, 0.975, 0.5967], ["O", 0.0764, 0.0093, 0.7576], ["O", 0.9861, 0.0314, 0.9118], ["O", 0.3746, 0.8525, 0.9772], ["Mg", 0.5877, 0.1899, 0.5228], ["O", 0.1561, 0.0297, 0.8502], ["Mg", 0.4009, 0.4821, 0.9096], ["O", 0.7127, 0.9317, 0.648], ["O", 0.8245, 0.9234, 0.8574], ["O", 0.3317, 0.5476, 0.6625], ["O", 0.3306, 0.8292, 0.6487], ["Mg", 0.8238, 0.8355, 0.5406], ["O", 0.7856, 0.4053, 0.7336], ["Zr", 0.67, 0.6169, 0.9039], ["O", 0.6443, 0.544, 0.7821], ["O", 0.8174, 0.2745, 0.9136], ["O", 0.0642, 0.2278, 0.9612], ["Mg", 0.6927, 0.0419, 0.7046], ["O", 0.4478, 0.074, 0.7793], ["O", 0.7271, 0.5317, 0.9566], ["Mg", 0.0076, 0.0649, 0.5655], ["O", 0.8182, 0.6374, 0.663], ["O", 0.5135, 0.5531, 0.5146], ["Mg", 0.4099, 0.3982, 0.7324], ["Mg", 0.9107, 0.6478, 0.8622], ["O", 0.1199, 0.4721, 0.9574], ["O", 0.6315, 0.9727, 0.8099], ["O", 0.8038, 0.391, 0.6503], ["Mg", 0.0838, 0.4014, 0.8437], ["O", 0.8655, 0.9671, 0.5768], ["O", 0.1978, 0.2389, 0.5087], ["Zr", 0.5965, 0.1578, 0.8078], ["Zr", 0.4484, 0.791, 0.8898], ["Mg", 0.137, 0.8283, 0.6423], ["O", 0.847, 0.7155, 0.5827], ["Zr", 0.1411, 0.1423, 0.9082], ["Mg", 0.4078, 0.1075, 0.9149], ["O", 0.1102, 0.7209, 0.5922], ["O", 0.8712, 0.7059, 0.7999], ["O", 0.606, 0.5979, 0.5979], ["O", 0.3499, 0.8944, 0.7351], ["Zr", 0.8435, 0.2611, 0.774], ["Mg", 0.5704, 0.6367, 0.7376], ["O", 0.655, 0.1733, 0.657], ["O", 0.5731, 0.4353, 0.8965], ["Mg", 0.5776, 0.4499, 0.5635]]}, "definitions": "The barrier for holes is the channel's valence edge less the insulator's, and that for electrons is the insulator's conduction edge less the channel's. By our own rule, the glass's valence edge passes over one filled level for every 20 anions, which in oxides usually puts it 0.2 to 0.7 eV under the highest, and with nitrogen can put it further. Its conduction edge passes over up to as many empty levels that are spread over fewer than ten atoms.", "run_times": ["r²SCAN and HSE06 on the channel's crystal in our DFT code (8 atoms): 44 s on 16 vCPUs (Intel Xeon).", "melt, quench and vibrations of the glass with PET-MAD, 6 runs (110 atoms): 1,913 to 2,056 s each on 4 vCPUs (AMD EPYC).", "r²SCAN relaxation of the glass in our DFT code, 6 runs (110 atoms): 125 to 583 s each on 16 vCPUs (AMD EPYC).", "levels of the glass in our DFT code, once with HSE06 and twice with dielectric-dependent PBE0, 6 runs (110 atoms): 225 to 669 s each on 16 vCPUs (AMD EPYC).", "melt and quench of the insulator on the channel with PET-MAD, 10 runs (239 atoms): 632 to 1,253 s each on 16 vCPUs (AMD EPYC, Intel Xeon).", "r²SCAN relaxation of the stack in our DFT code, 10 runs (239 atoms): 244 to 863 s each on 16 vCPUs (AMD EPYC, Intel Xeon)."]}